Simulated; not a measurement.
{"formula": "C6H8KNO4", "space_group": "C2/c", "property": "relaxed structure and formation energy", "method": {"name": "r²SCAN+rVV10", "program": "dft", "known_error": "On molecular and organic crystals with hydrogen in our tests, none with a Hubbard U, it put 14 formation energies 0.1 eV per atom below their measured enthalpies, and made volumes 5% too small, on average. Its competing phases and elements may have used any of our builds. Put on one zero, their energies agreed within 0.13 meV per atom in nine of ten, but about one magnetic run in fifty ended in another state."}, "notes": ["The hull is built from a list of measured and predicted phases of these elements, in the same method. Most of those were relaxed by a learned potential and then loosely by DFT, which in a few left the potential's cell as it was.", "The formation energy leaves out zero-point energy, which matters with so much hydrogen.", "An organic compound can lie far above the hull and still keep, since its bonds change only over high barriers.", "The groups are judged by their atoms' distances, and leave out bonds to metals.", "A label such as C1 counts that element's sites, in the structure's order.", "The formation energy is relative to bcc K, graphite, O₂ molecules, N₂ molecules and H₂ molecules.", "Our list of phases has no other structure of this formula, so none was compared.", "The gap in r²SCAN+rVV10 is typically 20 to 30% too narrow, by our tests."], "values": {"formation_energy_eV_per_atom": -0.415, "energy_above_hull_meV_per_atom": 360, "cohesive_energy_eV_per_atom": 4.52, "band_gap_eV": 3.24, "gap_is_direct": false, "least_direct_gap_eV": 3.27, "density_g_per_cm3": 1.65, "volume_Å3_per_atom": 9.91, "magnetic_order": "none", "covalent_groups_of_non_metals_per_formula_unit": {"C6H8NO4": 1}, "dimensions_of_bonding": 2, "is_polar": false, "nearest_neighbours_Å": {"C–H": 1.08, "C–O": 1.23, "O–N": 1.27, "C–C": 1.33, "C–N": 1.36, "K–O": 2.69}, "neighbours": {"K": "7 O at 2.69 to 2.87 Å and 1 C at 3.01 Å [2 more C at 3.21 to 3.27 Å]", "C1": "3 H at 1.09 Å and 1 O at 1.43 Å", "C2": "3 H at 1.09 Å and 1 C at 1.50 Å", "C3": "3 C (1 at 1.33, 1 at 1.49 and 1 at 1.50 Å)", "C4": "2 O at 1.23 and 1.36 Å and 1 C at 1.44 Å", "C5": "2 H at 1.08 Å (117° apart), 1 C at 1.33 Å and 1 K at 3.01 Å", "C6": "1 N at 1.36 Å and 2 C at 1.44 and 1.49 Å", "O1": "2 C at 1.36 and 1.43 Å (116° apart)", "O2": "1 C at 1.23 Å and 2 K at 2.75 and 2.85 Å", "O3": "1 N at 1.27 Å and 2 K at 2.74 and 2.87 Å", "O4": "1 N at 1.27 Å and 3 K (1 at 2.69, 1 at 2.78 and 1 at 2.86 Å)", "N": "2 O at 1.27 Å and 1 C at 1.36 Å", "H1, H2, H3, H4, H5, H6, H7 and H8": "1 C at 1.08 to 1.09 Å"}, "shortest_distances_of_other_pairs_Å": {"K–N": 3.23, "K–K": 3.43}, "lowest_mixture_of_other_formulas": [{"formula": "NH3·H2O", "space_group": "Pbca", "share_of_atoms": 0.35, "formation_energy_eV_per_atom": -0.675}, {"formula": "C", "share_of_atoms": 0.275}, {"formula": "K4(CO3)2·3H2O", "space_group": "C2/c", "share_of_atoms": 0.263, "formation_energy_eV_per_atom": -1.595, "structure_is_from": "the Materials Project"}, {"formula": "H2O", "space_group": "R-3", "share_of_atoms": 0.113, "formation_energy_eV_per_atom": -1.067, "structure_is_from": "the Materials Project"}], "energy_above_that_mixture_meV_per_atom": 360}, "measured": ["Measured at 100 K: a = 23.927 Å, b = 5.291 Å, c = 14.251 Å and β = 113.36° (Reuter et al., Acta Crystallographica E, 2010; COD 2225619). The relaxed volume is 4.2% smaller. In the measured cell, the relaxed fractional coordinates put every atom but H within 0.08 Å of its measured place, and every H within 0.18 Å. A measured place of H is often rough, above all where it was found with X-rays, which hardly see H and put it too near the atom that it is bonded to.", "Measured: volume 10.35 Å³/atom (100 K, diffraction)."], "structure": {"cell": {"a": 23.589, "b": 5.223, "c": 14.166, "beta": 114.64}, "sites": [["K", "8f", 0.2304, 0.0747, 0.3882], ["C", "8f", 0.047, 0.4281, 0.9188], ["C", "8f", 0.0651, 0.1077, 0.157], ["C", "8f", 0.1133, 0.0942, 0.673], ["C", "8f", 0.1246, 0.2705, 0.5133], ["C", "8f", 0.1283, 0.2726, 0.7469], ["C", "8f", 0.1441, 0.0978, 0.6005], ["O", "8f", 0.0711, 0.3907, 0.502], ["O", "8f", 0.1492, 0.3137, 0.4537], ["O", "8f", 0.2031, 0.2368, 0.1903], ["O", "8f", 0.2212, 0.0834, 0.0622], ["N", "8f", 0.1902, 0.0752, 0.117], ["H", "8f", 0.0022, 0.369, 0.9157], ["H", "8f", 0.0253, 0.0828, 0.0818], ["H", "8f", 0.0415, 0.4832, 0.3457], ["H", "8f", 0.0481, 0.1, 0.218], ["H", "8f", 0.0786, 0.2647, 0.9348], ["H", "8f", 0.0838, 0.2986, 0.1565], ["H", "8f", 0.1065, 0.2779, 0.8008], ["H", "8f", 0.1631, 0.4168, 0.7557]], "relaxed_in": "r²SCAN+rVV10", "before_relaxation": {"source": "a measured one from the Crystallography Open Database", "space_group": "C2/c", "cell": {"a": 23.927, "b": 5.291, "c": 14.251, "beta": 113.36}, "sites": [["K", "8f", 0.231, 0.0656, 0.3879], ["C", "8f", 0.0488, 0.4394, 0.921], ["C", "8f", 0.0656, 0.1023, 0.1584], ["C", "8f", 0.1135, 0.0958, 0.6741], ["C", "8f", 0.1255, 0.2664, 0.5141], ["C", "8f", 0.1281, 0.2705, 0.7465], ["C", "8f", 0.1444, 0.0975, 0.6014], ["O", "8f", 0.072, 0.3776, 0.5026], ["O", "8f", 0.1506, 0.3122, 0.4562], ["O", "8f", 0.2027, 0.23, 0.191], ["O", "8f", 0.2216, 0.0766, 0.0633], ["N", "8f", 0.19, 0.0694, 0.1178], ["H", "8f", 0.0089, 0.3789, 0.9156], ["H", "8f", 0.0312, 0.0728, 0.093], ["H", "8f", 0.0446, 0.4813, 0.3564], ["H", "8f", 0.0514, 0.0933, 0.2141], ["H", "8f", 0.0771, 0.2966, 0.9356], ["H", "8f", 0.0828, 0.27, 0.1577], ["H", "8f", 0.1087, 0.2716, 0.7933], ["H", "8f", 0.1578, 0.3947, 0.7516]]}}, "notes_on_the_results": {"notes": ["DFT reaches this structure both by itself and after a learned potential has taken the relaxation's first steps. No distortion of lower symmetry was looked for, except any that an order of spins or orbitals brings, so the crystal may be unstable against one.", "The strongest bonds, judged by their lengths, form layers, and the shortest contact between those is H–H at 2.29 Å. Between atoms other than H it is C–O at 3.40 Å.", "No moments survive from a start with parallel spins.", "The band gap is indirect, from the zone-boundary point k = (1, 0, 0) to the zone-boundary point k = (0.5, 0.5, 0). The least direct gap lies at a point near k = (1, 0.39, 0). Here k is in the reciprocal axes of the conventional cell."]}, "run_times": {"relaxation_and_ground_state": ["The learned potential PET-MAD, first guess at the structure, which DFT may not use (80 atoms): 35 s on 4 vCPUs (AMD EPYC).", "r²SCAN+rVV10 single point, 2 runs (80 atoms, 15 k-points, spin-polarised): 15 s each on 16 vCPUs (AMD EPYC).", "r²SCAN+rVV10 relaxation, 4 runs (80 atoms): from 14 s (10 k-points, 5 steps) to 36 s (15 k-points, 15 steps) on 16 vCPUs (AMD EPYC), summing to 96 s.", "r²SCAN+rVV10 single point with band energies, 2 runs (80 atoms, 20 k-points): 20 s (bands at 44 k-points) and 34 s (bands at 59 k-points) on 16 vCPUs (AMD EPYC).", "Together these used 50 vCPU-minutes."]}}